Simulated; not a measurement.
{"formula": "VAlB4", "space_group": "P6/mmm", "property": "magnetic moments under pressure", "method": {"name": "r²SCAN, from cells of slightly less and more volume with the shape and atoms relaxed, at 0 K", "program": "dft", "known_error": "In our tests of r²SCAN on three strongly magnetic metals, the net moment's fall with pressure was within 12% of the measured one in two of them, but three times too small in YFe₂, and in 29 crystals whose d ln m/d ln V was 1 or more, another meta-GGA found no magnetic order in half, and typically differed by a factor of two in the rest."}, "caution": "The crystal's structure or ground state is in some doubt; see the notes after the results.", "structure": {"cell": {"a": 2.951, "c": 6.489}, "sites": [["V", "1a", 0, 0, 0], ["Al", "1b", 0, 0, 0.5], ["B", "4h", "1/3", "2/3", 0.2484]], "relaxed_in": "r²SCAN", "starting_structure": "a calculated one from the Open Quantum Materials Database"}, "values": {"log_moment_slope_with_log_volume": 5.38, "hydrostatic_bulk_modulus_GPa": 218}, "ground_state": {"method": "r²SCAN", "program": "dft", "energy_above_hull_meV_per_atom": 39, "magnetic_order": "antiferromagnetic"}, "notes_on_the_results": {"notes": ["With 2% less and more volume (steps of 0.02 in ln V), and the shape and atoms relaxed, in the same magnetic order, the pressure changes by +4.54 and −4.18 GPa, which is a bulk modulus of 218 GPa. Each 1% of volume changes a by 0.28% and c by 0.44%.", "The integral of the spin density's size, which is 0.15 μB per atom, changes by −10.77% when squeezed and by +10.74% when stretched, so d ln m/d ln V is 5.38.", "The remaining notes are on the crystal's structure and ground state.", "Another structure of this formula, one from Alexandria in space group Immm, lies 17 meV per atom below the crystal.", "Only some starts reach its moments, and DFT often gives such a metal moments that the real one lacks, so this one's may not be real."]}, "run_times": {"this_property": ["r²SCAN relaxation in a fixed cell, 6 runs (12 atoms, 960 k-points, spin-polarised): from 9 s (1 step) to 27 s (3 steps) on 16 vCPUs (Intel Xeon), summing to 1.7 min."]}}